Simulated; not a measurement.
{"formula": "CaCrC", "space_group": "P4/nmm", "property": "magnetic ordering temperature, exchange couplings and magnons", "method": {"name": "r²SCAN linear response, with a classical Monte Carlo", "program": "The DFT code and UppASD 6.0.2"}, "notes": ["The spins are turned slightly, with all the electrons free to relax, and the energy is mapped on E = −Σ J e·e over pairs of unit vectors, so a positive J favours parallel spins.", "The Curie–Weiss temperature is much rougher than an ordering temperature, and can have the wrong sign where couplings compete.", "A coupling's neighbours are the number of such pairs that an atom of its first site has, on average.", "The remaining notes are on the crystal's structure and ground state.", "r²SCAN puts the magnetic metals Cr, Fe and Co too low in energy beside many of their compounds, so one that has been made can seem unstable, most of all where that element is among its competing phases.", "r²SCAN+rVV10 can give a metal moments that are too large, or that the real one lacks, and can choose the wrong order."], "caution": "Some of these results are doubtful; see the notes after them.", "values": {"neel_temperature_K": 390, "mean_field_temperature_K": 636, "curie_weiss_temperature_K": -213, "model_keeps_the_order": true, "magnon_bandwidth_meV": 429, "mean_spins_with_what_they_induce_μB": {"Cr": 1.0}, "chief_couplings": [{"pair": "Cr–Cr", "distance_Å": 2.37, "neighbours": 4, "spins": "opposed", "J_meV": -24.7}, {"pair": "Cr–Cr", "distance_Å": 3.35, "neighbours": 4, "spins": "parallel", "J_meV": 11.2}, {"pair": "Cr–Cr", "distance_Å": 4.74, "neighbours": 4, "spins": "parallel", "J_meV": 3.8}, {"pair": "Cr–Cr", "distance_Å": 5.3, "neighbours": 8, "spins": "opposed", "J_meV": -1.4}, {"pair": "Cr–Cr", "distance_Å": 7.49, "neighbours": 8, "spins": "parallel", "J_meV": 0.8}, {"pair": "Cr–Cr", "distance_Å": 8.54, "neighbours": 8, "spins": "opposed", "J_meV": 2.1}, {"pair": "Cr–Cr", "distance_Å": 9.26, "neighbours": 8, "spins": "opposed", "J_meV": -1.0}]}, "structure": {"origin_choice": 2, "cell": {"a": 3.35, "c": 8.635}, "sites": [["Ca", "2c", 0.25, 0.25, 0.2967], ["Cr", "2a", 0.75, 0.25, 0], ["C", "2c", 0.25, 0.25, 0.8607]], "relaxed_in": "r²SCAN+rVV10", "starting_structure": "a calculated one from the Alexandria database"}, "ground_state": {"method": "r²SCAN+rVV10", "program": "dft", "energy_above_hull_meV_per_atom": 125, "magnetic_order": "antiferromagnetic"}, "notes_on_the_results": {"notes": ["The state that began with all its spins parallel has moments of quite other sizes, and lies 48 meV per spin above this order in r²SCAN+rVV10, which is far less than in the model. So its spins don't follow the model, and none of these values can be relied on.", "In this calculation it is a metal.", "All of one atom's couplings add up to: Cr +164 meV. In such a sum each counts as positive where it favours this order. The model fades them out between 12 and 24 Å, and each sum is of the faded ones, though the chief couplings are given whole. In the model, parallel spins lie 110 meV per spin above this order, with the structure held.", "In the model this order is stable against every small turn, so no spiral, canting or other order lies lower.", "Moments this small change their size as they turn, which the model leaves out, so the temperatures may be wrong by a factor of two or more.", "The magnons are from linear spin-wave theory without anisotropy, and long waves travel at 65 km/s in the fastest direction and 43 in the slowest. But the long waves depend too much on distant couplings for that to be given as a value. The higher magnons would be broadened by the electrons' spin flips. The model holds these small moments at a fixed size, so its magnons may be far off.", "The response is on a k-mesh of 675 points, with a smearing of 0.1 eV.", "A metal's distant couplings converge slowly. In our test on 142 metals of up to 16 atoms, by the force theorem, a k-mesh 1.5 times as fine, with the couplings faded out by 36 Å, changed the mean-field temperature by a median 1%. It changed those stiffnesses and magnon speeds that we would give as values by a median 3%, and one in ten by over 14%, and it reversed the order's stability against small turns in 9 of the metals."]}, "run_times": {"this_property": ["r²SCAN single point (12 atoms, 72 k-points, spin-polarised, light settings): 12 s on 4 vCPUs (Intel Xeon).", "r²SCAN single point with exchange couplings (12 atoms, 675 k-points, spin-polarised): 15 min on 8 vCPUs (Intel Xeon).", "UppASD, classical Heisenberg Monte Carlo temperature scan with the model's ground state and spin waves (4 spins and 2,384 couplings per cell, supercells of some thousands of spins): 24 min on 4 vCPUs (Intel Xeon).", "Together these used 3.6 vCPU-hours."]}}